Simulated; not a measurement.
{"material": "amorphous Ta₀.₈Zr₀.₂O₂.₄ on Ga₂AsP", "family": "amorphous insulators on silicon, germanium and other cubic channels", "design": {"channel": "Ga2AsP", "host": "Ta", "guest": "Zr", "share": 0.2, "nitrogen": 0}, "what": "one periodic stack of amorphous Ta₀.₈Zr₀.₂O₂.₄ and Ga₂AsP(001), with two interfaces", "formula": "Ga48Ta28Zr7As20O96P20", "method": "A stack is periodic, with two abrupt interfaces on Ga₂AsP(001), and has no native oxide, interlayer, hydrogen or fixed charge. Both of the channel's faces end in Ga. The insulator has just enough extra anions to take the electrons of the faces' cut bonds. The channel is an unstrained, ordered cell of eight atoms, and not a random alloy. The insulator was melted and quenched between the faces by the learned potential PET-MAD, with every mass set to 25 u, under restraints that keep the channel whole, its back bonds free of anions, the anions apart and the film unpolarised. Then r²SCAN relaxed it for up to about eight steps at one k-point, with the channel's inner planes held, and lined up the two sides by the potentials at their atoms. The insulator's edges are medians over 6 cells of the glass alone, which PET-MAD quenched and r²SCAN relaxed. They are from PBE0 with 1/ε∞ of exact exchange, in one snapshot of PET-MAD's zero-point and 300 K vibrations. The channel's edges are HSE06's at r²SCAN's lattice, with the valence edge raised as spin–orbit coupling raises r²SCAN's. The code is our DFT code, but for the channel's lattice and spin–orbit shift and the glass's ε∞, which are VASP's.", "check_against_measurements": {"summary": "This method failed its check, against internal photoemission from one group on 12 channels and photoemission from seven groups on silicon. Between channels, a change in the insulator's conduction edge over the channel's valence edge was 0.68 eV off (root mean square), where 0.5 was allowed and predicting no change gives 0.70. A change of insulator was 0.69 eV off for electrons, against 0.64, and 0.87 for holes, against 0.92. Without silica, both were about twice as far off as predicting no change. Against internal photoemission, the conduction edges of insulators other than silica lay 0.5 eV too low on silicon, on average, and 0.5 eV too high on germanium. Barriers for holes were 0.7 eV too high on average, and Al₂O₃'s and HfO₂'s on silicon 0.9 to 2.3 eV too high. Nine of the alloy channels weren't compared, SiGe among them. The channel's gap, which the barrier for electrons subtracts, is unchecked, as are the density, the permittivity and the bonds.", "properties": {}}, "caveats": ["The potential feels no long-range field, and it sets where the ions near the interface end up, and so the interface's dipole. Melting eight pairs again in r²SCAN moved their mean barriers by up to 0.7 eV, and the standard errors leave that out.", "A stack has a gap if r²SCAN gives it over 0.3 eV at its one k-point. The others are averaged in, and the mean is unsound if they are the majority.", "By our own rule, a cell is partly crystallised if its cations' strongest Bragg peak is over half a perfect crystal's. Glassy ones have 0.15 to 0.4 of it, and some lie between.", "The hybrid's gaps of these glasses can miss those of real films by about 2 eV either way. Silica's is 9.9 eV against a measured 8.9 (Afanas'ev and Stesmans, 2000)."], "this_stack": {"electron_barrier_ev": 0.995, "hole_barrier_ev": 2.753, "r2scan_gap_at_one_k_point_ev": 1.983}, "mean_of_all_stacks": {"electron_barrier_ev": 0.809, "hole_barrier_ev": 2.939, "percent_with_a_gap": 100.0}, "partly_crystallised": false, "strongest_bragg_peak_of_the_cations": 0.267, "mean_atom_of_the_channel_faces": {"bonds_to_insulator_anions": 1.938, "bonds_to_insulator_cations": 0.062, "bonds_along_the_face": 0.0, "share_with_under_four_bonds": 0.062}, "largest_force_left_ev_angstrom": 0.069, "quench_ps": 13.8, "structure_from_learned_potential": {"lattice_angstrom": [[11.115, 0.0, 0.0], [0.0, 11.115, 0.0], [0.0, 0.0, 31.179]], "sites_fractional": [["Ga", 0.0078, 0.0017, 0.4431], ["Ga", 0.2196, 0.2236, 0.4451], ["Ga", 0.0028, 0.5103, 0.4446], ["Ga", 0.2127, 0.7335, 0.4497], ["Ga", 0.524, 0.9998, 0.4442], ["Ga", 0.7323, 0.2161, 0.4587], ["Ga", 0.4972, 0.4829, 0.4412], ["Ga", 0.7877, 0.8035, 0.446], ["P", 0.1244, 0.3759, 0.4031], ["As", 0.3767, 0.1212, 0.4042], ["P", 0.1281, 0.872, 0.4004], ["As", 0.3706, 0.6279, 0.4055], ["P", 0.6305, 0.3594, 0.4054], ["As", 0.8745, 0.1351, 0.4038], ["P", 0.6322, 0.8755, 0.3976], ["As", 0.8681, 0.6323, 0.4032], ["Ga", 0.0029, 0.2538, 0.3575], ["Ga", 0.2496, 0.9979, 0.3572], ["Ga", 0.0023, 0.7483, 0.3568], ["Ga", 0.2467, 0.5003, 0.3577], ["Ga", 0.5035, 0.2475, 0.3576], ["Ga", 0.7494, 0.0073, 0.3567], ["Ga", 0.5051, 0.7499, 0.3571], ["Ga", 0.7448, 0.4989, 0.3587], ["P", 0.125, 0.125, 0.3119], ["As", 0.375, 0.375, 0.3119], ["P", 0.125, 0.625, 0.3119], ["As", 0.375, 0.875, 0.3119], ["P", 0.625, 0.125, 0.3119], ["As", 0.875, 0.375, 0.3119], ["P", 0.625, 0.625, 0.3119], ["As", 0.875, 0.875, 0.3119], ["Ga", 0.0044, 0.0, 0.2674], ["Ga", 0.2456, 0.25, 0.2674], ["Ga", 0.0044, 0.5, 0.2674], ["Ga", 0.2456, 0.75, 0.2674], ["Ga", 0.5044, 0.0, 0.2674], ["Ga", 0.7456, 0.25, 0.2674], ["Ga", 0.5044, 0.5, 0.2674], ["Ga", 0.7456, 0.75, 0.2674], ["P", 0.125, 0.375, 0.2228], ["As", 0.375, 0.125, 0.2228], ["P", 0.125, 0.875, 0.2228], ["As", 0.375, 0.625, 0.2228], ["P", 0.625, 0.375, 0.2228], ["As", 0.875, 0.125, 0.2228], ["P", 0.625, 0.875, 0.2228], ["As", 0.875, 0.625, 0.2228], ["Ga", 0.0044, 0.25, 0.1782], ["Ga", 0.2456, 0.0, 0.1782], ["Ga", 0.0044, 0.75, 0.1782], ["Ga", 0.2456, 0.5, 0.1782], ["Ga", 0.5044, 0.25, 0.1782], ["Ga", 0.7456, 0.0, 0.1782], ["Ga", 0.5044, 0.75, 0.1782], ["Ga", 0.7456, 0.5, 0.1782], ["P", 0.125, 0.125, 0.1337], ["As", 0.375, 0.375, 0.1337], ["P", 0.125, 0.625, 0.1337], ["As", 0.375, 0.875, 0.1337], ["P", 0.625, 0.125, 0.1337], ["As", 0.875, 0.375, 0.1337], ["P", 0.625, 0.625, 0.1337], ["As", 0.875, 0.875, 0.1337], ["Ga", 0.0073, 0.9963, 0.087], ["Ga", 0.2463, 0.2492, 0.0871], ["Ga", 0.0117, 0.4947, 0.0888], ["Ga", 0.246, 0.7495, 0.0894], ["Ga", 0.5022, 0.0041, 0.0903], ["Ga", 0.748, 0.2478, 0.0879], ["Ga", 0.5036, 0.501, 0.087], ["Ga", 0.7429, 0.7525, 0.0898], ["P", 0.1299, 0.3724, 0.0399], ["As", 0.3829, 0.1287, 0.0423], ["P", 0.1266, 0.8642, 0.0408], ["As", 0.3766, 0.6344, 0.0438], ["P", 0.6276, 0.3745, 0.0417], ["As", 0.8767, 0.1195, 0.043], ["P", 0.6218, 0.8804, 0.0481], ["As", 0.8827, 0.6288, 0.0479], ["Ga", 0.9817, 0.2627, 0.9982], ["Ga", 0.2752, 0.9751, 0.0034], ["Ga", 0.0239, 0.7136, 0.9958], ["Ga", 0.2437, 0.519, 0.9976], ["Ga", 0.541, 0.2212, 0.9959], ["Ga", 0.733, 0.0013, 0.0003], ["Ga", 0.4939, 0.7795, 0.9997], ["Ga", 0.7774, 0.486, 0.005], ["O", 0.3371, 0.4418, 0.6113], ["Ta", 0.6389, 0.9352, 0.7094], ["O", 0.6876, 0.803, 0.4926], ["O", 0.8896, 0.0112, 0.6284], ["O", 0.836, 0.2569, 0.8881], ["O", 0.2362, 0.2298, 0.5869], ["O", 0.6632, 0.6471, 0.6247], ["Zr", 0.7685, 0.0996, 0.8595], ["O", 0.2119, 0.6882, 0.5872], ["O", 0.9064, 0.9628, 0.8607], ["O", 0.9302, 0.8136, 0.7788], ["O", 0.2048, 0.5207, 0.8846], ["O", 0.2076, 0.3687, 0.6946], ["O", 0.0799, 0.4289, 0.8253], ["O", 0.4204, 0.8315, 0.8687], ["O", 0.4384, 0.0976, 0.6112], ["O", 0.6455, 0.1153, 0.9738], ["Ta", 0.1697, 0.1623, 0.5352], ["O", 0.5337, 0.2854, 0.7533], ["Ta", 0.3889, 0.2608, 0.6117], ["O", 0.9098, 0.4344, 0.4846], ["Ta", 0.4542, 0.1978, 0.89], ["Zr", 0.3633, 0.8739, 0.5411], ["O", 0.139, 0.8002, 0.8691], ["O", 0.1874, 0.63, 0.6741], ["O", 0.1977, 0.0178, 0.8737], ["O", 0.1124, 0.1091, 0.471], ["Ta", 0.0072, 0.8592, 0.8308], ["O", 0.1055, 0.579, 0.9717], ["Ta", 0.6785, 0.2535, 0.5701], ["O", 0.0317, 0.2434, 0.7524], ["O", 0.7864, 0.2674, 0.7138], ["O", 0.4936, 0.4715, 0.4971], ["O", 0.0121, 0.7764, 0.5516], ["Ta", 0.2244, 0.3687, 0.8542], ["Ta", 0.8717, 0.2554, 0.7641], ["O", 0.2417, 0.5221, 0.5279], ["O", 0.1061, 0.969, 0.8008], ["Ta", 0.2176, 0.7704, 0.6419], ["O", 0.6462, 0.4231, 0.6738], ["O", 0.4563, 0.6677, 0.5648], ["O", 0.0159, 0.1911, 0.9459], ["Ta", 0.6469, 0.619, 0.8417], ["O", 0.3048, 0.4077, 0.8013], ["O", 0.0767, 0.8533, 0.629], ["O", 0.4152, 0.0486, 0.9069], ["Ta", 0.5287, 0.7374, 0.6161], ["O", 0.4215, 0.5141, 0.7269], ["O", 0.7893, 0.574, 0.9534], ["Ta", 0.2356, 0.0821, 0.8123], ["O", 0.2699, 0.2579, 0.4995], ["O", 0.2849, 0.8792, 0.6857], ["O", 0.2455, 0.2806, 0.9152], ["O", 0.7585, 0.4393, 0.5807], ["Ta", 0.1459, 0.1486, 0.9124], ["O", 0.7271, 0.0693, 0.6946], ["Ta", 0.9058, 0.3841, 0.5416], ["O", 0.091, 0.6312, 0.4733], ["O", 0.369, 0.9843, 0.8071], ["Zr", 0.2949, 0.8854, 0.9083], ["O", 0.3831, 0.8781, 0.9728], ["Zr", 0.4003, 0.5015, 0.5497], ["O", 0.8367, 0.5976, 0.692], ["Ta", 0.8271, 0.4097, 0.913], ["O", 0.2387, 0.1533, 0.7577], ["O", 0.7779, 0.5058, 0.8601], ["O", 0.7537, 0.8143, 0.7187], ["Zr", 0.3193, 0.5061, 0.672], ["O", 0.7504, 0.2907, 0.5122], ["O", 0.7324, 0.7381, 0.8793], ["Ta", 0.4912, 0.4597, 0.9216], ["O", 0.9787, 0.6768, 0.8498], ["O", 0.9047, 0.8986, 0.4675], ["O", 0.5433, 0.8714, 0.6618], ["O", 0.6545, 0.4103, 0.928], ["Ta", 0.9417, 0.5208, 0.8235], ["O", 0.9991, 0.5246, 0.5576], ["Ta", 0.66, 0.9368, 0.5277], ["O", 0.4089, 0.663, 0.65], ["O", 0.2726, 0.0218, 0.5394], ["O", 0.8468, 0.3926, 0.7945], ["O", 0.0265, 0.1756, 0.6729], ["O", 0.9735, 0.4895, 0.8975], ["O", 0.6112, 0.7295, 0.962], ["O", 0.4137, 0.3862, 0.8757], ["O", 0.5629, 0.7378, 0.8101], ["Ta", 0.7685, 0.4942, 0.6456], ["O", 0.5375, 0.5941, 0.8876], ["Ta", 0.7653, 0.7415, 0.9376], ["O", 0.2266, 0.7305, 0.9341], ["O", 0.4385, 0.3022, 0.6675], ["Ta", 0.3847, 0.9982, 0.6593], ["O", 0.2674, 0.1214, 0.6698], ["O", 0.8073, 0.9213, 0.556], ["O", 0.6585, 0.0678, 0.4726], ["Ta", 0.8523, 0.6845, 0.7448], ["O", 0.9624, 0.7339, 0.9391], ["O", 0.7932, 0.8969, 0.9598], ["O", 0.4977, 0.0705, 0.6976], ["O", 0.6065, 0.1902, 0.8676], ["O", 0.5602, 0.8685, 0.5712], ["Ta", 0.4545, 0.42, 0.7734], ["Ta", 0.9641, 0.924, 0.5837], ["O", 0.5738, 0.9388, 0.764], ["O", 0.981, 0.5848, 0.7683], ["Ta", 0.1002, 0.6495, 0.9055], ["Zr", 0.8599, 0.1816, 0.6474], ["O", 0.4811, 0.9319, 0.4966], ["O", 0.869, 0.3693, 0.9746], ["O", 0.5636, 0.492, 0.8093], ["O", 0.67, 0.2192, 0.6318], ["O", 0.3767, 0.501, 0.9616], ["O", 0.2497, 0.7708, 0.5059], ["O", 0.1213, 0.2158, 0.8513], ["O", 0.6343, 0.1035, 0.5533], ["O", 0.3514, 0.8711, 0.61], ["O", 0.0371, 0.2819, 0.5375], ["O", 0.204, 0.0289, 0.9527], ["Ta", 0.1586, 0.2152, 0.7061], ["Ta", 0.5156, 0.8961, 0.8231], ["O", 0.81, 0.1333, 0.7998], ["O", 0.4738, 0.2807, 0.9453], ["O", 0.3419, 0.2053, 0.8408], ["O", 0.0436, 0.0427, 0.556], ["O", 0.8845, 0.3772, 0.6484], ["O", 0.6423, 0.9664, 0.8513], ["Zr", 0.6003, 0.2374, 0.6935], ["Ta", 0.1141, 0.6427, 0.5392], ["O", 0.7613, 0.6263, 0.7893], ["O", 0.5056, 0.3241, 0.572], ["O", 0.8502, 0.2291, 0.5822]]}, "structure_after_r2scan": {"lattice_angstrom": [[11.115, 0.0, 0.0], [0.0, 11.115, 0.0], [0.0, 0.0, 31.179]], "sites_fractional": [["Ga", 0.0063, 0.999, 0.4425], ["Ga", 0.2179, 0.2229, 0.4447], ["Ga", 0.9998, 0.508, 0.444], ["Ga", 0.2106, 0.7322, 0.4491], ["Ga", 0.5221, 0.9982, 0.4437], ["Ga", 0.7296, 0.2151, 0.4578], ["Ga", 0.4971, 0.4843, 0.4407], ["Ga", 0.7854, 0.8025, 0.4453], ["P", 0.1232, 0.3752, 0.403], ["As", 0.3757, 0.1211, 0.4043], ["P", 0.1277, 0.8716, 0.3998], ["As", 0.3694, 0.628, 0.4052], ["P", 0.6288, 0.3591, 0.4051], ["As", 0.8734, 0.134, 0.4038], ["P", 0.6312, 0.8754, 0.3971], ["As", 0.8668, 0.6317, 0.4028], ["Ga", 0.0023, 0.2524, 0.3573], ["Ga", 0.249, 0.9983, 0.3569], ["Ga", 0.0019, 0.7476, 0.3567], ["Ga", 0.2461, 0.4997, 0.3575], ["Ga", 0.5025, 0.2469, 0.3574], ["Ga", 0.7489, 0.0072, 0.3564], ["Ga", 0.5048, 0.7493, 0.3568], ["Ga", 0.7441, 0.4985, 0.3584], ["P", 0.125, 0.125, 0.3119], ["As", 0.375, 0.375, 0.3119], ["P", 0.125, 0.625, 0.3119], ["As", 0.375, 0.875, 0.3119], ["P", 0.625, 0.125, 0.3119], ["As", 0.875, 0.375, 0.3119], ["P", 0.625, 0.625, 0.3119], ["As", 0.875, 0.875, 0.3119], ["Ga", 0.0044, 0.0, 0.2674], ["Ga", 0.2456, 0.25, 0.2674], ["Ga", 0.0044, 0.5, 0.2674], ["Ga", 0.2456, 0.75, 0.2674], ["Ga", 0.5044, 0.0, 0.2674], ["Ga", 0.7456, 0.25, 0.2674], ["Ga", 0.5044, 0.5, 0.2674], ["Ga", 0.7456, 0.75, 0.2674], ["P", 0.125, 0.375, 0.2228], ["As", 0.375, 0.125, 0.2228], ["P", 0.125, 0.875, 0.2228], ["As", 0.375, 0.625, 0.2228], ["P", 0.625, 0.375, 0.2228], ["As", 0.875, 0.125, 0.2228], ["P", 0.625, 0.875, 0.2228], ["As", 0.875, 0.625, 0.2228], ["Ga", 0.0044, 0.25, 0.1782], ["Ga", 0.2456, 0.0, 0.1782], ["Ga", 0.0044, 0.75, 0.1782], ["Ga", 0.2456, 0.5, 0.1782], ["Ga", 0.5044, 0.25, 0.1782], ["Ga", 0.7456, 0.0, 0.1782], ["Ga", 0.5044, 0.75, 0.1782], ["Ga", 0.7456, 0.5, 0.1782], ["P", 0.125, 0.125, 0.1337], ["As", 0.375, 0.375, 0.1337], ["P", 0.125, 0.625, 0.1337], ["As", 0.375, 0.875, 0.1337], ["P", 0.625, 0.125, 0.1337], ["As", 0.875, 0.375, 0.1337], ["P", 0.625, 0.625, 0.1337], ["As", 0.875, 0.875, 0.1337], ["Ga", 0.0064, 0.9971, 0.0873], ["Ga", 0.2453, 0.2497, 0.0871], ["Ga", 0.0106, 0.496, 0.0887], ["Ga", 0.245, 0.7498, 0.0893], ["Ga", 0.5012, 0.0051, 0.0902], ["Ga", 0.7469, 0.2477, 0.088], ["Ga", 0.5026, 0.5014, 0.0873], ["Ga", 0.7424, 0.7527, 0.0899], ["P", 0.1273, 0.3724, 0.0395], ["As", 0.3813, 0.1291, 0.0418], ["P", 0.1236, 0.8643, 0.0408], ["As", 0.376, 0.6344, 0.0436], ["P", 0.6249, 0.3738, 0.0415], ["As", 0.8742, 0.1186, 0.0427], ["P", 0.6209, 0.8803, 0.0478], ["As", 0.8806, 0.6295, 0.0472], ["Ga", 0.9782, 0.2622, 0.998], ["Ga", 0.273, 0.9746, 0.0038], ["Ga", 0.02, 0.7151, 0.9952], ["Ga", 0.2393, 0.5208, 0.9979], ["Ga", 0.5388, 0.2216, 0.9953], ["Ga", 0.73, 0.0021, 0.9997], ["Ga", 0.4921, 0.7795, 0.9996], ["Ga", 0.7731, 0.487, 0.0049], ["O", 0.3314, 0.4394, 0.6088], ["Ta", 0.6348, 0.9321, 0.7087], ["O", 0.6847, 0.8017, 0.4919], ["O", 0.8859, 0.0042, 0.6281], ["O", 0.8289, 0.2572, 0.8884], ["O", 0.2297, 0.2262, 0.5864], ["O", 0.6538, 0.6432, 0.6235], ["Zr", 0.7628, 0.0985, 0.8612], ["O", 0.2075, 0.6831, 0.5857], ["O", 0.9018, 0.962, 0.8611], ["O", 0.9229, 0.8114, 0.7794], ["O", 0.1968, 0.5187, 0.8837], ["O", 0.1977, 0.3635, 0.6927], ["O", 0.0698, 0.4219, 0.8254], ["O", 0.4136, 0.8331, 0.8676], ["O", 0.4279, 0.0947, 0.6113], ["O", 0.643, 0.1159, 0.9727], ["Ta", 0.1664, 0.1577, 0.5341], ["O", 0.5194, 0.2846, 0.7519], ["Ta", 0.3836, 0.2595, 0.6091], ["O", 0.9054, 0.4342, 0.484], ["Ta", 0.4494, 0.1974, 0.8894], ["Zr", 0.3615, 0.8705, 0.5406], ["O", 0.1325, 0.7993, 0.8699], ["O", 0.1801, 0.6225, 0.6726], ["O", 0.1958, 0.015, 0.8737], ["O", 0.1107, 0.1079, 0.4704], ["Ta", 0.0006, 0.8567, 0.8313], ["O", 0.1005, 0.5795, 0.9715], ["Ta", 0.6739, 0.2512, 0.5692], ["O", 0.0166, 0.2395, 0.7507], ["O", 0.7687, 0.2635, 0.7153], ["O", 0.4946, 0.4748, 0.4966], ["O", 0.0071, 0.7724, 0.5506], ["Ta", 0.2165, 0.3658, 0.854], ["Ta", 0.8584, 0.2535, 0.7647], ["O", 0.2399, 0.5217, 0.5241], ["O", 0.1027, 0.9631, 0.801], ["Ta", 0.2148, 0.763, 0.6412], ["O", 0.6345, 0.422, 0.6731], ["O", 0.4481, 0.6715, 0.563], ["O", 0.0109, 0.1867, 0.9462], ["Ta", 0.6395, 0.6184, 0.8412], ["O", 0.2946, 0.4048, 0.801], ["O", 0.0754, 0.8483, 0.6274], ["O", 0.4135, 0.048, 0.9066], ["Ta", 0.5216, 0.7364, 0.6155], ["O", 0.4092, 0.512, 0.7262], ["O", 0.7863, 0.5746, 0.9531], ["Ta", 0.229, 0.0793, 0.8124], ["O", 0.2676, 0.2555, 0.4995], ["O", 0.2807, 0.8711, 0.6852], ["O", 0.2386, 0.2789, 0.9146], ["O", 0.7565, 0.4361, 0.5807], ["Ta", 0.1404, 0.1453, 0.9124], ["O", 0.7221, 0.0648, 0.6918], ["Ta", 0.9027, 0.3823, 0.5408], ["O", 0.0865, 0.6316, 0.472], ["O", 0.365, 0.9858, 0.8048], ["Zr", 0.2918, 0.8842, 0.909], ["O", 0.3801, 0.8775, 0.9729], ["Zr", 0.3956, 0.5034, 0.548], ["O", 0.8277, 0.594, 0.6919], ["Ta", 0.8204, 0.4098, 0.9136], ["O", 0.2248, 0.1545, 0.7585], ["O", 0.771, 0.5049, 0.8597], ["O", 0.75, 0.813, 0.7176], ["Zr", 0.312, 0.4988, 0.6705], ["O", 0.7465, 0.2889, 0.5118], ["O", 0.7268, 0.7371, 0.8784], ["Ta", 0.4837, 0.4588, 0.9215], ["O", 0.9754, 0.6743, 0.8493], ["O", 0.903, 0.8959, 0.467], ["O", 0.5364, 0.8662, 0.662], ["O", 0.6483, 0.4112, 0.9283], ["Ta", 0.9342, 0.5178, 0.8239], ["O", 0.9989, 0.5208, 0.5567], ["Ta", 0.6567, 0.9349, 0.5269], ["O", 0.3989, 0.6584, 0.6476], ["O", 0.2705, 0.0196, 0.5385], ["O", 0.8378, 0.3937, 0.7935], ["O", 0.0165, 0.1724, 0.6717], ["O", 0.9661, 0.4884, 0.8967], ["O", 0.6063, 0.7269, 0.9609], ["O", 0.4074, 0.3859, 0.8751], ["O", 0.5567, 0.739, 0.8098], ["Ta", 0.7608, 0.4899, 0.6461], ["O", 0.53, 0.5926, 0.8866], ["Ta", 0.7604, 0.7415, 0.9369], ["O", 0.2247, 0.7276, 0.9336], ["O", 0.4273, 0.3012, 0.6657], ["Ta", 0.3766, 0.9946, 0.6596], ["O", 0.2557, 0.1113, 0.6719], ["O", 0.8047, 0.921, 0.5546], ["O", 0.6572, 0.0658, 0.4719], ["Ta", 0.8478, 0.6819, 0.745], ["O", 0.958, 0.7335, 0.9385], ["O", 0.788, 0.8965, 0.9589], ["O", 0.4913, 0.0668, 0.6971], ["O", 0.6005, 0.1912, 0.8662], ["O", 0.5582, 0.8673, 0.5711], ["Ta", 0.4443, 0.4197, 0.7731], ["Ta", 0.961, 0.92, 0.5828], ["O", 0.5735, 0.9404, 0.7639], ["O", 0.9755, 0.5832, 0.7688], ["Ta", 0.0957, 0.649, 0.9056], ["Zr", 0.8497, 0.1731, 0.6471], ["O", 0.4778, 0.9293, 0.4959], ["O", 0.8651, 0.3694, 0.9745], ["O", 0.5553, 0.4938, 0.8077], ["O", 0.6596, 0.2179, 0.6311], ["O", 0.37, 0.5017, 0.961], ["O", 0.2454, 0.7709, 0.5054], ["O", 0.1154, 0.2114, 0.8509], ["O", 0.6293, 0.1015, 0.5526], ["O", 0.3468, 0.8678, 0.6095], ["O", 0.0308, 0.2772, 0.5363], ["O", 0.2024, 0.0276, 0.9526], ["Ta", 0.1468, 0.2117, 0.7058], ["Ta", 0.5109, 0.8978, 0.8227], ["O", 0.8012, 0.1318, 0.8014], ["O", 0.4677, 0.28, 0.9448], ["O", 0.3358, 0.2038, 0.8407], ["O", 0.0404, 0.0382, 0.555], ["O", 0.8722, 0.3702, 0.6501], ["O", 0.6363, 0.9659, 0.8518], ["Zr", 0.5891, 0.2355, 0.6928], ["Ta", 0.1106, 0.641, 0.5375], ["O", 0.753, 0.6259, 0.7884], ["O", 0.5008, 0.3205, 0.5695], ["O", 0.8435, 0.2234, 0.5826]]}, "definitions": "The barrier for holes is the channel's valence edge less the insulator's, and that for electrons is the insulator's conduction edge less the channel's. By our own rule, the glass's valence edge passes over one filled level for every 20 anions, which in oxides usually puts it 0.2 to 0.7 eV under the highest, and with nitrogen can put it further. Its conduction edge passes over up to as many empty levels that are spread over fewer than ten atoms.", "run_times": ["r²SCAN and HSE06 on the channel's crystal in our DFT code (8 atoms): 49 s on 16 vCPUs (AMD EPYC).", "melt, quench and vibrations of the glass with PET-MAD, 6 runs (102 atoms): 1,715 to 2,335 s each on 4 vCPUs (AMD EPYC).", "r²SCAN relaxation of the glass in our DFT code, 6 runs (102 atoms): 155 to 706 s each on 16 vCPUs (AMD EPYC, Intel Xeon).", "levels of the glass in our DFT code, once with HSE06 and twice with dielectric-dependent PBE0, 6 runs (102 atoms): 249 to 494 s each on 16 vCPUs (AMD EPYC, Intel Xeon).", "melt and quench of the insulator on the channel with PET-MAD, 10 runs (219 atoms): 497 to 1,526 s each on 16 vCPUs (AMD EPYC, Intel Xeon).", "r²SCAN relaxation of the stack in our DFT code, 10 runs (219 atoms): 157 to 422 s each on 16 vCPUs (AMD EPYC, Intel Xeon)."]}